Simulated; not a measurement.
{"formula": "Ba3Fe2PtO9", "space_group": "P6_3mc", "property": "surface energy and band edges", "of": {"face": "(0 0 0 1)", "terminations": ["3 O, with Ba at 0.18 Å beneath it as cut", "Fe, with BaO3 at 1.28 Å beneath it as cut"]}, "method": {"name": "r²SCAN on a slab", "program": "dft"}, "notes": ["The cut breaks 21.4 Ba–O (2.84 to 2.90 Å) and 10.7 Fe–O (1.91 Å) bonds per nm², for the two new faces together.", "The slab's two sides differ, so its energy and stress are their means, and any pair of numbers is in the order of the terminations.", "The slab is bare and stoichiometric. A learned potential (PET-OMat) chose its cut.", "The values leave out spin–orbit coupling.", "The remaining notes are on the crystal's structure and ground state.", "With spin–orbit coupling a gap in r²SCAN is usually too narrow, so it needn't be nearer the real one than the gap without.", "r²SCAN can choose the wrong magnetic order, or give one to a crystal that really has none."], "caution": "Some of these results are doubtful; see the notes after them.", "structure": {"cell": {"a": 5.688, "c": 14.069}, "sites": [["Ba", "2a", 0, 0, 0], ["Ba", "2b", "1/3", "2/3", 0.1594], ["Ba", "2b", "1/3", "2/3", 0.8368], ["Fe", "2a", 0, 0, 0.253], ["Fe", "2b", "1/3", "2/3", 0.5973], ["Pt", "2b", "1/3", "2/3", 0.4068], ["O", "6c", 0.1656, 0.8344, 0.3237], ["O", "6c", 0.175, 0.825, 0.6628], ["O", "6c", 0.4818, 0.5182, 0.5026]], "relaxed_in": "r²SCAN", "starting_structure": "a guess, made by putting other elements into another crystal's structure, and relaxing or resizing it with learned potentials", "slab": {"atoms": 60, "thickness_A": 28.1, "surface_cell": {"a": 5.69, "b": 5.69, "gamma": 120.0}}}, "values": {"mean_surface_energy_J_per_m2": null, "ionisation_energy_eV": null, "electron_affinity_eV": null}, "ground_state": {"method": "r²SCAN", "program": "dft", "energy_above_hull_meV_per_atom": 2, "magnetic_order": "antiferromagnetic"}, "notes_on_the_results": {"notes": ["Those differ slightly, which adds to the error of any difference between the runs, and can by itself fail a check.", "As cut, the slab has an electric field inside, from a polar cut or from charge that passes between its sides, and it wasn't relaxed. Another termination of this face needn't have one. Such a field tilts a slab's levels, and makes its energy depend on its thickness. So its figures are unreliable, and none is given as a value.", "In r²SCAN+U (U = 2.5 eV on Fe) the crystal has a gap of 0.22 eV. Here it's relaxed and cut without the U, which our slabs keep only for closed shells, or for magnets with a clear gap. The slab's d or f electrons may still have settled in other orbitals than the crystal's, which isn't checked directly.", "The remaining notes are on the crystal's structure and ground state.", "The ground state's band edges weren't searched for again with spin–orbit coupling, so its gap with that may be too wide.", "Without a U, the gap in r²SCAN of a compound with moments on an open d shell can be several times too narrow."], "on_the_method": {"known_error": "None applies, since it gives no value."}}, "run_times": {"this_property": ["The learned potential PET-OMat, first guess at the structure, which DFT may not use (30 atoms): 10 s on 4 vCPUs (AMD EPYC).", "The learned potential PET-OMat, screening and relaxations of candidate slabs, 5 runs: from 90 s (at most 96 atoms, 1 face) to 10 min (at most 200 atoms, 10 faces) on 16 vCPUs (AMD EPYC), summing to 20 min.", "r²SCAN single point, 23 runs (spin-polarised): from 40 s (30 atoms, 75 k-points) to 27 min (150 atoms, 10 k-points, cell with vacuum) on 16 vCPUs, summing to 3.3 h.", "r²SCAN single point, 7 runs (150 atoms, 40 k-points, spin-polarised, cell with vacuum): 8.9 to 42 min each on 32 vCPUs, summing to 2.9 h.", "r²SCAN relaxation in a fixed cell, 6 runs (spin-polarised, cell with vacuum): from 8.6 min (90 atoms, 21 k-points, 5 steps) to 27 min (90 atoms, 8 k-points, 23 steps) on 16 vCPUs (Intel Xeon), summing to 1.7 h.", "r²SCAN relaxation in a fixed cell, 2 runs (150 atoms, 21 k-points, spin-polarised, cell with vacuum): 16 min (8 steps) and 19 min (7 steps) on 32 vCPUs (Intel Xeon).", "r²SCAN single point with band energies (150 atoms, 40 k-points, bands at 18 k-points, spin-polarised, cell with vacuum): 30 min on 32 vCPUs (Intel Xeon).", "r²SCAN single point with band energies (30 atoms, 32 k-points, bands at 1 k-point, spin-polarised): 48 s on 4 vCPUs (Intel Xeon).", "r²SCAN single point with band energies, 2 runs (spin-polarised): 20 s (30 atoms, 50 k-points, bands at 1 k-point) and 14 min (150 atoms, 10 k-points, bands at 18 k-points, cell with vacuum) on 16 vCPUs (Intel Xeon).", "HSE06 single point, 2 runs (30 atoms, 32 k-points, spin-polarised): 2.6 to 3.0 min each on 16 vCPUs (Intel Xeon).", "HSE06 single point, 3 runs (90 atoms, spin-polarised, cell with vacuum): from 14 min (6 k-points) to 53 min (8 k-points) on 32 vCPUs (Intel Xeon), summing to 94 min.", "PBEsol+U single point (30 atoms, 9 k-points, spin-polarised): 20 s on 4 vCPUs (Intel Xeon).", "r²SCAN single point (60 atoms, 25 k-points, spin-polarised, cell with vacuum): 6.5 min on 16 vCPUs (Intel Xeon).", "Together these used 269 vCPU-hours.", "These runs were for 8 cuts of its faces together."]}}